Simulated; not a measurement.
{"formula": "Li2O", "space_group": "Fm-3m", "property": "the gap, split-off energies, and Rashba and valley splittings of an insulator", "method": {"name": "a study of the band edges with spin–orbit coupling, starting from the crystal as relaxed in r²SCAN", "program": "dft", "settings": {"functional": "r2SCAN"}, "run_in": "r²SCAN with spin–orbit coupling", "as_run": ["The DFT code calculated the crystal again in r²SCAN with spin–orbit coupling, self-consistently and with no atom moved."], "in_general": "The DFT code finds the band edges self-consistently with spin–orbit coupling, on the ground state's structure. A Rashba or other linear coefficient is half the slope at which the spins' branches part, from where time reversal joins them. In r²SCAN, split-off energies lie typically 5% under the measurements in Carrier and Wei (arXiv:cond-mat/0403409). One giant Rashba splitting matches Sakano's photoemission (arXiv:1205.3005). The gaps are too narrow. The DFT code gives the levels and spins. Our own scripts take their differences and slopes, and take the crystal field out of a split-off energy by Hopfield's model."}, "notes": ["The DFT code calculated the crystal again in r²SCAN with spin–orbit coupling, self-consistently and with no atom moved.", "The crystal has an inversion, which with time reversal keeps every level twofold, so no band's spins are split."], "values": {"band_gap_with_spin–orbit_coupling_in_r²SCAN_in_eV": 5.76, "split-off_energy_of_the_valence_edge_in_r²SCAN_in_eV": 0.033, "spin_splitting_at_the_valence_edge_in_r²SCAN_in_meV": 0, "linear_coefficient_of_the_valence_edge's_spin_splitting_in_r²SCAN_in_eV_Å": 0, "share_of_Rashba's_pattern_in_the_valence_edge's_spins_in_r²SCAN_in_%": 0, "share_of_the_valence_edge's_spins_on_one_axis_in_r²SCAN_in_%": null, "overall_share_of_the_valence_edge's_spins_on_one_axis_in_r²SCAN_in_%": null, "split-off_energy_of_the_conduction_edge_in_r²SCAN_in_eV": null, "spin_splitting_at_the_conduction_edge_in_r²SCAN_in_meV": 0, "linear_coefficient_of_the_conduction_edge's_spin_splitting_in_r²SCAN_in_eV_Å": 0, "share_of_Rashba's_pattern_in_the_conduction_edge's_spins_in_r²SCAN_in_%": 0, "share_of_the_conduction_edge's_spins_on_one_axis_in_r²SCAN_in_%": null, "overall_share_of_the_conduction_edge's_spins_on_one_axis_in_r²SCAN_in_%": null, "valley_splitting_of_the_valence_edge_in_r²SCAN_in_meV": 0}, "structure": {"cell": {"a": 4.573}, "sites": [["Li", "8c", 0.25, 0.25, 0.25], ["O", "4a", 0, 0, 0]], "relaxed_in": "r²SCAN", "starting_structure": "a measured one from the Crystallography Open Database"}, "notes_on_the_results": {"notes": ["Band gap with the coupling: 5.76 eV, indirect, from Γ to X, against 5.77 eV without it.", "Without the coupling, the valence edge at Γ is a threefold level. With it, the edge there is fourfold, counting spins, and a twofold level lies 33 meV lower, which is the split-off energy.", "Without the coupling, the conduction edge isn't a threefold level that lies clear of the other bands, so it gets no split-off energy."]}, "run_times": {"this_calculation": ["r²SCAN+SOC single point with band energies (3 atoms, 7×7×7 k-mesh, with a search for the band edges over many further k-points): 7 s on 4 vCPUs (Intel Xeon)."]}}